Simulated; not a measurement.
{"material": "amorphous Ge₁₇S₅₁Te₃₂", "family": "selector and phase-change alloys", "design": {"base": "S", "second": "Te", "second_percent": 32, "third": "Ge", "third_percent": 17, "fourth": null, "fourth_percent": 0}, "nominal_atomic_percent": {"Ge": 17.0, "S": 51.0, "Te": 32.0}, "method": "One cell of this glass, which learned potentials quenched from the melt and DFT then relaxed. One cell's values scatter about the glass's. The melts were cooled under a load, which was chosen to bring six trial glasses near their measured densities. So fast a quench leaves more disorder than a real glass has, and the composition may really crystallise or unmix. VASP then calculated the cells in r²SCAN+rVV10 at one k-point, without spin. A cell counts as relaxed if no force is over 0.15 eV/Å. A learned potential proposes how the ions follow a strain or a field, and directions in which it slides are pinned. That can leave one cell's modulus a fifth too high. The moduli are Voigt's averages, an upper bound. Neighbours are counted within 0.4 Å of the sum of their covalent radii but not across four-membered rings, and their means are over the atoms. The mean bond length averages each kind of bond's median. The formation energy is from the elements' crystals and molecules, whose runs had their own cutoff and k-meshes, with no correction. The electrons' responses are plain r²SCAN's. The spectrum is of independent electrons on a finer mesh, with the empty bands raised by HSE06's shift. Tauc's line is fitted where α is 100,000 to 400,000 per cm. The index is at 1550 nm, from that spectrum alone. The index leaves out the defects' absorption, below the Tauc gap or under 0.25 eV in r²SCAN. A nearly gapless cell's index can be a fifth from the others'.", "check_against_measurements": {"summary": "Against measurements on chalcogenide films and glasses, this method's mean error, and its root-mean-square error in a change, were: density 3% low and 4% (32 cases, and 1 with no value); Young's modulus 14% low and 20% (32 cases); index 7% high and 11% (18 cases); dielectric constant κ 4% high and 24% (8 cases, and 2 with no value); Tauc gap 22% low and 29% (27 cases). Over amorphous materials of all sorts, they were 1% high and 2% for 50 bond lengths, and 1% high and 13% for 53 coordination numbers. Between like materials the Tauc gap did no better than predicting no change. There were too few cases to judge dielectric constant κ. No formation energy or thermal conductivity was compared.", "properties": {"density": {"bar": "met", "least_change_taken_as_resolved": "10%"}, "Young's modulus": {"bar": "missed, with an error in a change of 20%, against a bar of 13% and 44% for predicting no change", "least_change_taken_as_resolved": "22%"}, "refractive index": {"bar": "missed, with an error in a change of 11%, against a bar of 3.5% and 22% for predicting no change", "least_change_taken_as_resolved": "13%"}, "mean bond length": {"bar": "missed, with an error in a change of 2.7% among films, against a bar of 2% and 22% for predicting no change", "least_change_taken_as_resolved": "4%"}, "mean coordination number": {"bar": "missed, with an error in a change of 13% (15% among films), against a bar of 10% and 69% for predicting no change", "least_change_taken_as_resolved": "17%"}}, "failed": {"Tauc gap, between like materials": "an error in a change of 29%, against a bar of 9% and 24% for predicting no change"}}, "atoms_in_the_cell": {"Ge": 17, "S": 51, "Te": 32}, "density_g_per_cm3": 3.765, "youngs_modulus_gpa": 16.142, "mean_coordination": 2.38, "mean_bond_length_angstrom": 2.384, "formation_energy_ev_per_atom": -0.081, "refractive_index": 2.811, "tauc_gap_ev": 1.083, "bulk_modulus_gpa": 12.333, "shear_modulus_gpa": 6.296, "hse06_gap_between_levels_at_gamma_ev": 0.382, "failures": ["It gave no response to a field. Its gap in r²SCAN is under 0.25 eV, which is too narrow for a finite field."], "structure_from_the_learned_potential": {"cubic_cell_side_angstrom": 14.567, "positions_angstrom": {"Ge": [[10.665, 8.399, 12.173], [14.308, 3.319, 2.021], [10.054, 14.488, 13.233], [11.473, 11.396, 13.803], [4.731, 12.359, 1.182], [2.384, 8.377, 5.053], [3.159, 12.433, 12.793], [11.721, 5.445, 1.295], [4.862, 2.497, 5.918], [13.37, 0.742, 3.028], [12.959, 8.495, 0.229], [3.667, 9.981, 11.422], [11.258, 13.189, 10.949], [12.562, 12.723, 4.23], [0.702, 8.301, 2.797], [13.805, 9.833, 5.671], [2.584, 0.6, 7.757]], "S": [[3.284, 0.914, 5.654], [8.364, 9.067, 2.999], [0.387, 2.123, 3.794], [1.762, 11.132, 11.635], [12.54, 4.819, 13.896], [12.848, 8.216, 12.593], [1.512, 6.606, 3.989], [8.941, 1.578, 14.129], [9.399, 6.692, 12.958], [13.92, 13.241, 2.493], [12.633, 11.77, 11.964], [6.515, 4.54, 0.456], [3.678, 8.407, 13.016], [11.729, 0.652, 11.887], [12.915, 10.648, 0.732], [1.068, 9.123, 6.705], [0.219, 5.623, 7.558], [9.13, 13.169, 11.653], [5.706, 3.278, 4.047], [0.454, 7.751, 0.655], [10.802, 11.502, 3.843], [12.754, 1.905, 1.231], [4.286, 13.287, 3.172], [2.712, 11.951, 0.326], [1.442, 3.697, 0.667], [11.601, 12.607, 8.875], [12.095, 9.238, 6.953], [13.278, 5.127, 2.839], [2.104, 13.081, 8.405], [3.344, 0.283, 2.216], [10.766, 13.212, 0.335], [3.899, 4.202, 6.992], [11.264, 7.622, 1.369], [2.335, 9.763, 3.282], [13.343, 8.991, 3.645], [9.727, 10.034, 13.381], [4.307, 5.964, 9.951], [6.019, 13.798, 0.112], [5.118, 11.565, 12.101], [6.46, 1.446, 7.127], [5.845, 10.441, 1.169], [11.898, 0.286, 4.647], [3.115, 0.025, 12.303], [13.967, 12.057, 5.814], [3.98, 1.675, 9.194], [0.382, 2.34, 11.475], [5.571, 10.83, 4.747], [4.231, 7.858, 6.067], [9.866, 4.392, 2.041], [0.641, 1.71, 7.722], [10.729, 8.46, 9.992]], "Te": [[9.177, 6.936, 6.807], [5.436, 5.306, 11.939], [10.488, 4.589, 12.559], [8.086, 5.976, 1.691], [10.293, 9.257, 5.235], [7.35, 12.585, 8.027], [0.764, 6.144, 11.498], [9.045, 10.196, 9.233], [3.912, 9.158, 9.008], [7.115, 1.522, 12.379], [13.847, 7.017, 9.241], [9.879, 13.757, 7.431], [9.594, 3.345, 6.843], [6.108, 8.41, 4.435], [6.03, 7.846, 12.978], [12.731, 4.372, 6.843], [14.144, 0.879, 9.682], [5.093, 1.459, 0.985], [7.839, 3.511, 10.642], [4.57, 5.788, 1.183], [1.996, 3.951, 10.555], [5.897, 5.357, 7.79], [7.284, 5.36, 5.182], [8.271, 1.19, 5.568], [3.975, 11.638, 7.626], [11.762, 4.684, 9.499], [10.268, 2.189, 9.301], [4.805, 14.461, 10.548], [3.326, 3.615, 2.399], [7.562, 12.051, 5.151], [8.015, 11.195, 2.0], [7.198, 8.414, 8.21]]}}, "structure_relaxed_by_dft": {"cubic_cell_side_angstrom": 14.529, "positions_angstrom": {"Ge": [[10.65, 8.338, 12.188], [14.038, 3.506, 2.19], [9.492, 14.451, 12.704], [11.195, 11.537, 13.649], [4.766, 12.159, 1.421], [2.335, 8.388, 5.186], [3.21, 12.298, 12.986], [11.531, 5.717, 1.489], [4.795, 2.364, 5.916], [13.221, 0.858, 3.151], [12.864, 8.738, 0.273], [3.778, 9.982, 11.352], [11.093, 13.19, 10.686], [12.456, 12.714, 4.228], [0.661, 8.426, 2.895], [13.726, 9.88, 5.728], [2.503, 0.464, 7.777]], "S": [[3.21, 0.783, 5.662], [8.284, 8.707, 3.13], [0.273, 2.276, 3.904], [1.845, 11.057, 11.718], [12.485, 4.952, 14.183], [12.844, 8.289, 12.623], [1.455, 6.663, 4.037], [7.911, 1.461, 13.097], [9.493, 6.593, 13.069], [13.794, 13.355, 2.501], [12.472, 11.9, 11.874], [6.532, 4.316, 0.459], [3.829, 8.17, 12.703], [11.215, 0.765, 11.519], [12.665, 10.923, 0.675], [0.983, 9.114, 6.82], [1.286, 5.782, 8.27], [8.915, 12.885, 11.22], [5.647, 3.241, 4.054], [0.425, 8.056, 0.721], [10.748, 11.434, 3.874], [12.477, 2.093, 1.445], [4.277, 13.137, 3.394], [2.751, 11.733, 0.528], [1.173, 3.765, 0.714], [11.62, 12.596, 8.657], [12.041, 9.269, 7.056], [13.094, 5.349, 3.054], [2.034, 12.842, 8.205], [3.237, 0.059, 2.398], [10.202, 13.363, 0.026], [3.771, 4.036, 6.978], [11.161, 7.916, 1.436], [2.312, 9.844, 3.474], [13.239, 9.102, 3.69], [9.587, 10.014, 13.229], [4.393, 5.501, 10.157], [6.005, 13.622, 0.338], [5.206, 11.464, 12.283], [6.535, 1.452, 7.055], [5.832, 10.199, 1.255], [11.782, 0.29, 4.761], [3.264, 14.455, 12.459], [13.907, 12.094, 5.818], [3.976, 1.386, 9.236], [14.326, 2.419, 11.404], [5.671, 10.597, 4.936], [4.169, 7.723, 6.148], [9.643, 4.899, 2.434], [0.444, 1.329, 7.906], [10.695, 8.258, 9.995]], "Te": [[9.088, 6.8, 6.825], [6.079, 5.153, 11.74], [10.686, 4.608, 12.457], [7.756, 6.156, 1.638], [10.239, 9.06, 5.436], [7.466, 12.505, 7.927], [0.844, 5.769, 12.189], [9.108, 10.017, 9.2], [3.924, 9.231, 8.909], [7.185, 1.835, 10.825], [0.329, 7.306, 9.833], [9.904, 13.849, 7.396], [9.897, 3.345, 5.925], [5.945, 8.133, 4.374], [6.176, 7.789, 12.91], [13.938, 5.415, 6.735], [0.002, 0.434, 10.118], [4.907, 1.281, 1.114], [8.538, 4.239, 10.114], [4.472, 5.512, 0.715], [1.981, 3.592, 11.178], [5.747, 5.148, 7.793], [7.001, 5.239, 5.141], [8.241, 1.183, 5.388], [3.933, 11.561, 7.349], [12.084, 5.223, 8.724], [10.938, 2.675, 8.46], [4.721, 14.02, 10.536], [3.092, 3.618, 2.293], [7.72, 11.768, 5.142], [8.049, 10.83, 2.035], [7.168, 8.299, 8.296]]}}, "run_times": ["melt and quench on a learned NEP in LAMMPS, and an anneal on PET-MAD-S 1.6, 6 runs (100 atoms): 784 to 829 s each on 4 vCPUs (Intel Xeon).", "r²SCAN+rVV10 relaxation in VASP, 6 runs (100 atoms): 1,219 to 3,280 s each on 16 vCPUs (AMD EPYC, Intel Xeon).", "r²SCAN response to a field in VASP, with no result, 2 runs: 64 to 127 s each on 16 vCPUs (AMD EPYC, Intel Xeon).", "r²SCAN+rVV10 elastic constants in VASP, 6 runs (100 atoms): 821 to 1,952 s each on 16 vCPUs (AMD EPYC, Intel Xeon).", "HSE06 levels in VASP, 4 runs (100 atoms): 162 to 355 s each on 16 vCPUs (AMD EPYC, Intel Xeon).", "r²SCAN optical spectrum in VASP, 4 runs (100 atoms): 412 to 1,522 s each on 16 vCPUs (AMD EPYC, Intel Xeon).", "r²SCAN response to a field in VASP, 2 runs (100 atoms): 2,743 to 5,727 s each on 16 vCPUs (AMD EPYC).", "r²SCAN+rVV10 force constants in VASP, 2 runs (100 atoms): 548 to 1,226 s each on 16 vCPUs (AMD EPYC, Intel Xeon)."]}